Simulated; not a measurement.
{"formula": "MnNi3Zn4", "space_group": "Immm", "property": "electric field gradients and quadrupole couplings", "method": {"name": "r²SCAN", "program": "our DFT code", "known_error": "In our tests on 74 crystals, none a known magnet or with a U, 83 quadrupole couplings lay typically 10% from the measured ones, but small ones can be far off, and in four salts with nearly degenerate d orbitals Fe's Mössbauer splittings were mostly 1.6 to 3 times too large."}, "notes": ["The gradients are for atoms at rest. Vzz is the tensor's principal value of largest size. A coupling is the size of eQVzz/h, for the isotope's tabulated quadrupole moment Q (Stone, IAEA, INDC(NDS)-0833, 2021). A site's number counts its element's sites in the structure's order.", "The gradients are those of the magnetic state, whose order, uneven filling of the orbitals or slight distortion can give a site a gradient or an asymmetry that the structure's symmetry forbids. Where it makes a site's atoms differ, the largest is given. An NQR line leaves out the hyperfine field of that order, which would split it.", "The remaining notes are on the crystal's structure and ground state.", "r²SCAN can give a metal moments that are too large, or that the real one lacks, and can choose the wrong order."], "caution": "Some of these results are doubtful; see the notes after them.", "values": {"sites": {"Mn": {"Vzz_1e21_V_per_m2": -2.0, "asymmetry": 0.73, "Vzz_axis": "along a", "isotope": "55Mn", "quadrupole_coupling_size_MHz": 16.0, "highest_NQR_line_MHz": 4.42}, "Ni1": {"Vzz_1e21_V_per_m2": 2.27, "asymmetry": 0.41, "isotope": "61Ni", "quadrupole_coupling_size_MHz": 8.9, "highest_NQR_line_MHz": 4.57}, "Ni2": {"Vzz_1e21_V_per_m2": -0.89, "asymmetry": 0.49, "isotope": "61Ni", "quadrupole_coupling_size_MHz": 3.47, "highest_NQR_line_MHz": 1.8}, "Zn1": {"Vzz_1e21_V_per_m2": -2.16, "asymmetry": 0.5, "isotope": "67Zn", "quadrupole_coupling_size_MHz": 6.37, "highest_NQR_line_MHz": 1.83}, "Zn2": {"Vzz_1e21_V_per_m2": 1.74, "asymmetry": 0.63, "isotope": "67Zn", "quadrupole_coupling_size_MHz": 5.14, "highest_NQR_line_MHz": 1.45}}}, "structure": {"cell": {"a": 3.361, "b": 3.774, "c": 15.436}, "sites": [["Mn", "2a", 0, 0, 0], ["Ni", "2c", 0.5, 0.5, 0], ["Ni", "4j", 0.5, 0, 0.1248], ["Zn", "4i", 0, 0, 0.2494], ["Zn", "4j", 0.5, 0, 0.3796]], "relaxed_in": "r²SCAN", "starting_structure": "a calculated one from the Alexandria database"}, "ground_state": {"method": "r²SCAN", "program": "our DFT code", "energy_above_hull_meV_per_atom": 39, "magnetic_order": "ferromagnetic"}, "notes_on_the_results": {"notes": ["By Löwdin's projections, Mn's d orbitals hold 5.66 electrons, and dxy + dx²−y² − (dxz + dyz)/2 − dz² is −0.01, with z along the axis of Vzz. These counts move charge from anions to cations, so they compare only between sites with like neighbours, and to about 0.03 electron. A positive imbalance makes Vzz more positive, but uneven p orbitals, which aren't counted, often outweigh it.", "The gradient at Ni1 and Ni2 is less sure than the known error says. In our repeats of gradients over 0.3 × 10²¹ V/m² that passed our other checks, our DFT code's and VASP's sizes differed by over a quarter at 17 of 48 sites of Ni and 12 of 44 of Ir, against 4% of all others.", "At Ni1, Ni2, Zn1 and Zn2, a coarser mesh of k-points may change the gradient by up to a quarter, or by 0.04 × 10²¹ V/m² where it is small."]}, "run_times": {"this_property": ["Our DFT code, r²SCAN single point with electric field gradients, 2 runs (8 atoms, spin-polarised): 65 s (2,160 k-points) and 2.1 min (4,096 k-points) on 16 vCPUs (AMD EPYC).", "Our DFT code, r²SCAN single point (8 atoms, 1,024 k-points, spin-polarised): 49 s on 16 vCPUs (AMD EPYC).", "Together these used 65 vCPU-minutes."]}}